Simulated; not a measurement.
{"formula": "KTi3Si2O(PO4)6", "space_group": "P-31c", "property": "a calculation that gave no result", "of": {"calculation": "magnetocrystalline anisotropy", "settings": {"functional": "r2SCAN", "self-consistent": false}}, "method": {"name": "magnetocrystalline anisotropy, for the crystal as relaxed in r²SCAN+U (U = 1.4 eV on Ti)", "program": "dft"}, "notes": ["The remaining notes are on the crystal's structure and ground state.", "r²SCAN+U can choose the wrong magnetic order, or give one to a crystal that really has none.", "A U can give moments to a compound with one d electron that really has none, as it does the metal SrVO₃, and VO₂, whose ions really pair."], "caution": "The crystal's structure or ground state is in some doubt; see the notes after the results.", "structure": {"cell": {"a": 8.336, "c": 17.09}, "sites": [["K", "2c", "1/3", "2/3", 0.25], ["Ti", "2d", "2/3", "1/3", 0.25], ["Ti", "4f", "1/3", "2/3", 0.0248], ["Si", "4e", 0, 0, 0.0927], ["P", "12i", 0.0506, 0.3817, 0.6095], ["O", "2b", 0, 0, 0], ["O", "12i", 0.0212, 0.1909, 0.1262], ["O", "12i", 0.12, 0.5181, 0.0948], ["O", "12i", 0.1396, 0.4787, 0.6857], ["O", "12i", 0.1848, 0.4423, 0.5413]], "relaxed_in": "r²SCAN+U (U = 1.4 eV on Ti)", "starting_structure": "a measured one from the Crystallography Open Database"}, "ground_state": {"method": "r²SCAN+U", "program": "dft", "energy_above_hull_meV_per_atom": 7, "magnetic_order": "ferromagnetic", "kind_of_order_is_decided_in_this_method": false}, "notes_on_the_results": {"notes": ["The anisotropy is not settled, since the spins' response to spin–orbit coupling could not be solved.", "The remaining notes are on the crystal's structure and ground state.", "The magnetic order is undecided, since the lowest states are too close to rank with confidence.", "The Ti ions lie on a symmetry axis and, by a rough count from the net moment, may have their d level partly filled. Uniform strains that split it led to no clearly lower state, but no run started from a Jahn–Teller distortion that alternates from ion to ion. So r²SCAN+U could have missed a gap that needs such a distortion, or an order of the orbitals or charges.", "The ground state's Fermi level lies less than 0.1 eV above a gap of about 3.1 eV, with 2 electrons between them for every 74 atoms, and less than 0.1 eV below a gap of about 0.6 eV, with 2 holes between them for every 74 atoms. A functional without exact exchange, or a high symmetry, can spread out a carrier that the real crystal traps.", "The crystal comes out as a metal with its U, which suits insulators: a U favours moments, and an order of charges or orbitals that would open a gap can be missed."]}, "run_times": {"this_calculation": ["r²SCAN single point with force-theorem magnetic anisotropy, stopped by an error (74 atoms, 48 k-points, spin-polarised): 7.6 min on 16 vCPUs (AMD EPYC)."]}}